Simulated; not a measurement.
{"formula": "CeAmCl6", "space_group": "P-6", "property": "magnetic ordering temperature, exchange couplings and magnons", "method": {"name": "r²SCAN+U (U = 1 eV on Ce) fit to collinear orders' energies, with a classical Monte Carlo", "program": "The DFT code and UppASD 6.0.2", "known_error": "Our tests had too few crystals with such spins to give its error."}, "notes": ["These values belong to the calculated collinear order, which may well not be the real one, and another order would have others.", "Because of the f moments of Am and Ce, none of the figures below is given as a value.", "The couplings are from the energies of collinear orders, with the relaxed crystal held. 17 runs were made, in cells of up to 32 atoms, of which 3 are left out, for moments that changed their sizes or directions. The k-meshes have 45 to 225 points. The order's distortion, which is averaged out of the structure, is left out of these runs too. It lowers the calculated order, so the model can understate that order's stability and its ordering temperature.", "The Curie–Weiss temperature is much rougher than an ordering temperature, and can have the wrong sign where couplings compete.", "With a U the couplings and magnons may still be too strong. Classical spins order too low, which can hide that in the temperature.", "The remaining notes are on the crystal's structure and ground state.", "Nearly all the compounds of Am from which the hull is built are copies of like elements' compounds, so a missing competing phase is likelier than usual.", "A partly filled 5f shell has several states in r²SCAN, and a calculation can end in one that is up to 0.1 eV per atom above the lowest, with another gap and another ranking of the magnetic orders. In our tests against measurement, r²SCAN bound trivalent americium too weakly, by about 0.8 eV for each Am atom, and tetravalent by 0.4. So it can make americium divalent where it really isn't.", "The ground state's moments on americium are the spins alone, without the orbital moments that spin–orbit coupling brings. In trivalent americium, the usual kind, the orbital moment cancels the spin, so americium may really have no moment.", "r²SCAN puts the filled 5f levels of americium too high and the empty ones too low, so the real gap may be much wider than r²SCAN's, as it was by 1.5 to 2 eV in our tests of three dioxides.", "The ground state's two gaps alone don't show whether spin–orbit coupling has inverted the bands.", "r²SCAN+U can choose the wrong magnetic order, or give one to a crystal that really has none."], "caution": "Some of these results are doubtful; see the notes after them.", "structure": {"cell": {"a": 7.475, "c": 4.277}, "sites": [["Ce", "1a", 0, 0, 0], ["Am", "1d", "1/3", "2/3", 0.5], ["Cl", "3j", 0.0582, 0.4216, 0], ["Cl", "3k", 0.2785, 0.2491, 0.5]], "relaxed_in": "r²SCAN+U (U = 1 eV on Ce)", "starting_structure": "a guess, made by putting other elements into another crystal's structure, with its cell estimated from like compounds, by learned potentials and a fit to DFT's volumes"}, "values": {"curie_temperature_K": null}, "ground_state": {"method": "r²SCAN+U", "program": "dft", "energy_above_hull_meV_per_atom": 1, "magnetic_order": "ferromagnetic", "kind_of_order_is_decided_in_this_method": false}, "notes_on_the_results": {"notes": ["They are fitted to E = −Σ J e·e over pairs of unit vectors, so a positive J favours parallel spins. There are 7 couplings, out to 8.6 Å, which take in those of longer bonds. The fit has no separate term for one bond within that reach, at 8.55 Å, so its coupling is either missing or taken in by others. The model lacks a coupling between spins two steps apart along a row of neighbours, at 8.6 Å. They have as many terms as there are energies, so nothing tests the fit. The spins are Ce 1.0 and Am 6.0 μB, by the orders' net moments. In this method it is a metal, whose couplings can reach much further than these cells show, so the fit is rougher than an insulator's. Spin–orbit coupling is left out, and the functional describes the f moments of Am and Ce badly, so what follows may be far from the truth.", "The chief couplings in meV, each with the first atom's number of such neighbours: Ce–Ce +0.36 (2 at 4.28 Å), −0.07 (6 at 7.48 Å), −0.61 (2 at 8.55 Å); Am–Am +3.55 (2 at 4.28 Å), −0.03 (6 at 7.48 Å); Ce–Am +0.17 (6 at 4.82 Å), +0.21 (6 at 7.73 Å).", "All of one atom's couplings add up to: Ce +1.31, Am +9.16 meV.", "Cooled in UppASD, the model ends in a spiral or canted state, under 0.01 meV per spin below this order. That gain is only 0.1% of the cooled state's energy. In that state the Ce–Am pairs at 7.73 Å that are parallel in this order have a mean cosine of +0.92, and the Ce–Ce pairs at 8.55 Å that are parallel in this order have a mean cosine of +0.71. That is so near to this order that it counts as the same.", "In a classical Monte Carlo (UppASD) it orders at 11 K, against 29 K in mean field. Pairs with the small moments of Ce carry 49% of the couplings. Such moments change their size as they turn, which the model leaves out, so the temperatures are rough. The Curie–Weiss temperature is +29 K.", "Since this order isn't stable in the model, it has no magnons.", "With the same couplings, quantum spins that all had one S would have mean-field and Curie–Weiss temperatures (S + 1)/S times as large as these classical ones. But the model's moments differ in size, and if the real spins do too, no such factor holds.", "The remaining notes are on the crystal's structure and ground state.", "The magnetic order is undecided, since the lowest states are too close to rank with confidence.", "An order of the f orbitals strains the crystal by up to 0.4% and shifts atoms by up to 0.03 Å, which is averaged out in the structure that is given."]}, "run_times": {"this_property": ["r²SCAN+U single point, 11 runs (spin-polarised): from 6.1 min (8 atoms, 225 k-points) to 49 min (16 atoms, 5×5×5 k-mesh) on 16 vCPUs (Intel Xeon), summing to 4.8 h.", "r²SCAN+U single point, 5 runs (32 atoms, spin-polarised): from 25 min (45 k-points) to 60 min (75 k-points) on 32 vCPUs (Intel Xeon), summing to 3.1 h.", "r²SCAN+U single point (8 atoms, 225 k-points, spin-polarised): 13 min on 4 vCPUs (Intel Xeon).", "r²SCAN+U single point, with its SCF unconverged (8 atoms, 225 k-points, spin-polarised): 19 min on 4 vCPUs (Intel Xeon).", "r²SCAN+U single point, with its SCF unconverged, 6 runs (spin-polarised): from 13 min (16 atoms, 5×5×5 k-mesh) to 50 min (32 atoms, 75 k-points) on 16 vCPUs (Intel Xeon), summing to 2.6 h.", "r²SCAN+U single point, stopped by an error (16 atoms, 120 k-points, spin-polarised): 9.5 min on 16 vCPUs (Intel Xeon).", "UppASD, classical Heisenberg Monte Carlo temperature scan with the model's ground state (2 spins and 21 couplings per cell, supercells of some thousands of spins): 32 s on 16 vCPUs (AMD EPYC).", "Together these used 222 vCPU-hours."]}}